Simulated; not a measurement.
{"formula": "W2FeIr9", "space_group": "P4/mmm", "property": "relaxed structure and formation energy", "method": {"name": "r²SCAN", "program": "our DFT code", "known_error": "On magnetic metals in our tests, it missed measured formation enthalpies by 0.08 eV per atom and volumes by 2% on average. Its competing phases and elements may have used any of our builds. Put on one zero, their energies agreed within 0.13 meV per atom in nine of ten, but about one magnetic run in fifty ended in another state."}, "notes": ["A learned potential took the relaxation's first steps, and DFT finished it. No distortion of lower symmetry was looked for, except any that an order of spins or orbitals brings, so the crystal may be unstable against one.", "The values with spin–orbit coupling rest on a further run, with no atom moved and the spins started along c. All the others leave it out.", "The hull is built from a list of measured and predicted phases of these elements, in the same method. Most of those were relaxed by a learned potential and then loosely by DFT, which in a few left the potential's cell as it was.", "In our tests the cohesive energies of 22 transition metals missed by 0.4 eV per atom on average, and a compound carries its elements' errors in proportion.", "The states at the Fermi level are averaged over about 0.1 eV.", "A label such as Ir1 counts that element's sites, in the structure's order.", "The formation energy is relative to bcc W, ferromagnetic bcc Fe and fcc Ir.", "Our list of phases has no other structure of this formula, so none was compared.", "r²SCAN puts the magnetic metals Cr, Fe and Co too low in energy beside many of their compounds, so one that has been made can seem unstable, most of all where that element is among its competing phases. In our tests, the formation energies of CoSb, Co₂P, Zr₂Co, HfCo₂, FeGe, FeSi and Cr₃Si lay about 0.1 to 0.2 eV per atom above measured ones, but those of Pt's alloys with Cr or Fe (CrPt₃, FePt, FePt₃ and Fe₃Pt) lay about as far below.", "r²SCAN can give a metal moments that are too large, or that the real one lacks, and can choose the wrong order."], "structure": {"cell": {"a": 3.854, "c": 11.562}, "sites": [["W", "2g", 0, 0, 0.3265], ["Fe", "1a", 0, 0, 0], ["Ir", "1c", 0.5, 0.5, 0], ["Ir", "2e", 0, 0.5, 0.5], ["Ir", "2h", 0.5, 0.5, 0.3343], ["Ir", "4i", 0, 0.5, 0.1692]], "relaxed_in": "r²SCAN", "before_relaxation": {"source": "a calculated one from the Alexandria database", "space_group": "P4/mmm", "cell": {"a": 3.884, "c": 11.628}, "sites": [["W", "2g", 0, 0, 0.3268], ["Fe", "1a", 0, 0, 0], ["Ir", "1c", 0.5, 0.5, 0], ["Ir", "2e", 0, 0.5, 0.5], ["Ir", "2h", 0.5, 0.5, 0.3341], ["Ir", "4i", 0, 0.5, 0.1673]]}}, "values": {"formation_energy_eV_per_atom": -0.293, "energy_above_hull_meV_per_atom": 0, "cohesive_energy_eV_per_atom": 7.35, "band_gap_eV": 0.0, "states_at_fermi_level_per_eV_per_atom": 0.34, "unenhanced_sommerfeld_coefficient_mJ_per_K2_per_mol_of_atoms": 0.81, "density_g_per_cm3": 20.82, "volume_Å3_per_atom": 14.31, "magnetic_order": "antiferromagnetic", "kind_of_order_is_decided_in_this_method": true, "net_moment_μB_per_formula_unit": 0.0, "formation_energy_with_spin_orbit_eV_per_atom": -0.286, "band_gap_with_spin_orbit_eV": 0.0, "states_at_fermi_level_with_spin_orbit_per_eV_per_atom": 0.38, "dimensions_of_bonding": 3, "is_polar": false, "nearest_neighbours_Å": {"W–Ir": 2.65, "Ir–Ir": 2.71, "Fe–Ir": 2.73}, "neighbours": {"W": "12 Ir (4 at 2.65, 4 at 2.73 and 4 at 2.78 Å) [cuboctahedron]", "Fe": "12 Ir (4 at 2.73 and 8 at 2.75 Å) [cuboctahedron]", "Ir1": "4 Fe at 2.73 Å and 8 Ir at 2.75 Å [cuboctahedron]", "Ir2": "8 Ir (4 at 2.72 and 4 at 2.73 Å) and 4 W at 2.78 Å [cuboctahedron]", "Ir3": "8 Ir (4 at 2.71 and 4 at 2.72 Å) and 4 W at 2.73 Å [cuboctahedron]", "Ir4": "2 W at 2.65 Å, 8 Ir (2 at 2.71, 4 at 2.73 and 2 at 2.75 Å) and 2 Fe at 2.75 Å [cuboctahedron]"}, "shortest_distances_of_other_pairs_Å": {"W–Fe": 3.78, "W–W": 3.85, "Fe–Fe": 3.85}, "lowest_mixture_of_other_formulas": [{"formula": "WIr3", "space_group": "P6_3/mmc", "share_of_atoms": 0.667, "formation_energy_eV_per_atom": -0.367, "structure_is_from": "the Materials Project"}, {"formula": "FeIr7", "space_group": "Fm-3m", "share_of_atoms": 0.222, "formation_energy_eV_per_atom": -0.071, "structure_is_from": "Alexandria"}, {"formula": "FeIr", "space_group": "Pm-3m", "share_of_atoms": 0.111, "formation_energy_eV_per_atom": -0.2, "structure_is_by_analogy": true}], "energy_above_that_mixture_meV_per_atom": -10}, "repeats": [{"of": "relaxation and ground state", "report": ["VASP relaxed W₂FeIr₉ again in r²SCAN, from our DFT code's structure but with its own starting spins, with VASP's own PAW files and energies of the elements. Our DFT code's values are in brackets.", "It has space group P4/mmm, with a = 3.854 Å (3.854 Å), c = 11.557 Å (11.562 Å), and no atom shifted by more than 0.003 Å within the cell.", "Formation energy: −0.296 eV per atom (−0.293).", "Volume: 14.30 Å³ per atom (14.31).", "Gap: 0.00 eV (0.00).", "Net moment: 0.00 μB per formula unit (0.00).", "Largest site moment: 3.48 μB (3.47).", "Magnetism: antiferromagnetic, with no net moment. Spins are opposed in half of the Fe–Fe pairs at 3.85 Å and in all at 5.45 Å. The spins form alternating (100) layers, 3.9 Å apart. The moments within atomic spheres, whose radii are about 0.4 of each atom's shortest bond and so grow with it, are Fe ±3.48; Ir2 ±0.04 and 0.00; Ir4 ±0.04 and 0.00 μB.", "This is the lowest state found from eight collinear starts. On the structure relaxed from parallel spins, rougher runs with fewer k-points give the states these energies in meV per Fe, by the share of Fe–Fe pairs that are opposed: this order (half at 3.86 Å and none at 11.55 Å), −136; half at 3.86 Å and all at 11.55 Å, −134; all at 3.86 Å and all at 11.55 Å, −17.6; all at 3.86 Å and none at 11.55 Å, −11.3; parallel, 0. With each relaxed and with the full k-points, this state lies 134 meV per Fe below parallel spins. The list leaves out further states, from −7.2 up."], "run_times": {"this_calculation": ["The learned potential PET-OMat, finite-difference Hessian to precondition DFT's relaxation, 2 runs: 10 s (24 atoms) and 14 s (12 atoms) on 4 vCPUs (AMD EPYC)."]}}], "run_times": {"relaxation_and_ground_state": ["The learned potential PET-OMat, first guess at the structure, which DFT may not use (12 atoms): 11 s on 4 vCPUs (AMD EPYC).", "Our DFT code, r²SCAN single point, 3 runs (12 atoms): from 10 s (256 k-points, light settings) to 18 s (256 k-points, spin-polarised, light settings) on 4 vCPUs (AMD EPYC), summing to 40 s.", "Our DFT code, r²SCAN single point, 7 runs (spin-polarised): from 11 s (12 atoms, 486 k-points) to 47 s (24 atoms, 270 k-points) on 16 vCPUs (AMD EPYC), summing to 2.3 min.", "Our DFT code, r²SCAN relaxation, 2 runs (spin-polarised): 16 s (12 atoms, 256 k-points, 5 steps) and 35 s (24 atoms, 120 k-points, 4 steps) on 16 vCPUs (AMD EPYC).", "Our DFT code, r²SCAN single point with band energies (24 atoms, 270 k-points, bands at 120 k-points, spin-polarised): 88 s on 16 vCPUs (AMD EPYC).", "Our DFT code, r²SCAN single point with density of states (24 atoms, 72 k-points, 576-point k-mesh for the density of states, spin-polarised): 51 s on 16 vCPUs (AMD EPYC).", "Our DFT code, r²SCAN+SOC single point with density of states (24 atoms, 72 k-points, 576-point k-mesh for the density of states): 2.2 min on 16 vCPUs (AMD EPYC).", "Together these used 2.1 vCPU-hours."]}}